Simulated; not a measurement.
{"formula": "ZrRuAl3", "space_group": "Pm-3m", "property": "optical response and colour of a metal", "method": {"name": "r²SCAN", "program": "dft", "known_error": "In our tests on 21 metals, its reflectance near 633 nm missed the measured one by 4 percentage points in the median, but by 19 to 28 in copper, TiN and AuAl₂, and in an earlier test by 38 in VN."}, "notes": ["The spectrum is that of independent particles, without local fields or spin–orbit coupling. The free electrons' damping isn't calculated, but taken as 0.1 eV. The transitions between bands are smeared by 0.1 eV, and their lifetimes, which would smooth peaks and dips, are left out.", "A reflectance is a flat surface's at normal incidence, and the colour is that of its mirror reflection in daylight. They and ε are means over polarisations. The film is free-standing and has that mean ε, and the sunlight is AM1.5G. The sphere is far smaller than the wavelength, and a value for a range is a mean over photon energy. The dip is the lowest clear local minimum from 390 to 750 nm, and its place is only rough.", "The lowest plasmon is taken as the first energy at which ε₁ rises through zero with an ε₂ under 2, or under 5 if that zero is sharp. The strongest peak of energy loss can lie far higher. Over 8 eV ε₁ often grazes zero, so the plasmon can be many eV wide, and another zero could have counted. Its energy hasn't been tested against measurement."], "structure": {"cell": {"a": 6.255}, "sites": [["Zr", "3c", 0, 0.5, 0.5], ["Ru", "3d", 0.5, 0, 0], ["Al", "1b", 0.5, 0.5, 0.5], ["Al", "8g", 0.2124, 0.2124, 0.2124]], "relaxed_in": "r²SCAN", "starting_structure": "a calculated one from the Alexandria database"}, "values": {"unscreened_plasma_energy_of_free_electrons_eV": 2.45, "lowest_plasmon_eV": 17.81, "interband_onset_eV": null, "reflectance_percent": {"450 nm": 50, "550 nm": 47, "633 nm": 52, "650 nm": 52}, "permittivity_at_633_nm": {"ε1": 2.8, "ε2": 20}, "dip_in_reflectance": {"wavelength_nm": 520, "reflectance_percent": 45}, "interband_ε2": {"0.5 eV": 57, "0.75 eV": 44, "1 eV": 34, "1.25 eV": 23, "1.5 eV": 23, "2 eV": 20, "3 eV": 15, "5 eV": 11}, "colour_CIELAB": {"L*": 75, "a*": 5, "b*": -1, "C*": 5}, "sunlight_absorbed_by_an_opaque_piece_percent": 46, "daylight_through_a_10_nm_film_percent": 26, "absorption_of_a_small_sphere_in_water_um2_per_um3": {"400 to 700 nm": 14, "700 to 1350 nm": 5.3}, "mean_interband_ε2_from_800_to_2500_nm": 34}, "ground_state": {"method": "r²SCAN", "program": "dft", "energy_above_hull_meV_per_atom": 73, "magnetic_order": "none"}, "notes_on_the_results": {"notes": ["The mean ε₁ first rises through zero at 0.57 eV, but with an ε₂ of 55 that is too damped to count as a plasmon. The lowest zero that is sharp, or has little loss, is the plasmon at 17.81 eV.", "The mean ε₂ of the transitions between bands is already over 1 at 0.3 eV, the lowest energy that is looked at, so no onset is given. A clear window, in which it stays under 1 just above the plasmon, is looked for only where the plasmon lies under 5 eV.", "The absorption of a small sphere of it in water has no strong, clear peak between 0.5 and 5 eV, but rises to 45 μm² per μm³ by 5 eV. The sphere's plasmon needs ε₁ near −3.5 and a small ε₂."]}, "run_times": {"this_property": ["r²SCAN single point with independent-particle optics (15 atoms, 256 k-points, 160 bands, k·p interpolation between the k-points): 61 s on 4 vCPUs (Intel Xeon)."]}}